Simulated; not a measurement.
{"formula": "CeRh6Ge4", "space_group": "P-6m2", "property": "electric field gradients and quadrupole couplings", "method": {"name": "r²SCAN", "program": "dft", "known_error": "In our tests on 74 crystals, none a known magnet or with a U, 83 quadrupole couplings lay typically 10% from the measured ones, but small ones can be far off, and in four salts with nearly degenerate d orbitals Fe's Mössbauer splittings were mostly 1.6 to 3 times too large."}, "notes": ["The gradients are for atoms at rest. Vzz is the tensor's principal value of largest size. A coupling is the size of eQVzz/h, for the isotope's tabulated quadrupole moment Q (Stone, IAEA, INDC(NDS)-0833, 2021). A site's number counts its element's sites in the structure's order.", "Spin–orbit coupling is left out, which can move the gradients at and beside Ce. In our tests it moved some heavy elements' by next to nothing, and Bi's in Bi₂Se₃ by over half.", "The remaining notes are on the crystal's structure and ground state.", "r²SCAN leaves the 4f electron of trivalent Ce at the Fermi level, which can make an insulator a metal. A partly filled 4f shell has several states in r²SCAN, and a calculation can end in one that is up to 0.1 eV per atom above the lowest.", "r²SCAN can give a metal moments that are too large, or that the real one lacks, and can choose the wrong order."], "caution": "Some of these results are doubtful; see the notes after them.", "values": {"sites": {"Ce": {"Vzz_1e21_V_per_m2": null}, "Rh1": {"Vzz_1e21_V_per_m2": 4.18, "asymmetry": 0.93}, "Rh2": {"Vzz_1e21_V_per_m2": -5.25, "asymmetry": 0.26}, "Ge1": {"Vzz_1e21_V_per_m2": 1.73, "asymmetry": 0.01, "Vzz_axis": "along c", "isotope": "73Ge", "quadrupole_coupling_size_MHz": 8.18, "highest_NQR_line_MHz": 1.36}, "Ge2": {"Vzz_1e21_V_per_m2": 7.91, "asymmetry": 0.33, "Vzz_axis": "at right angles to c", "isotope": "73Ge", "quadrupole_coupling_size_MHz": 37.5, "highest_NQR_line_MHz": 6.19}}}, "structure": {"cell": {"a": 7.161, "c": 3.859}, "sites": [["Ce", "1a", 0, 0, 0], ["Rh", "3j", 0.5329, 0.4671, 0], ["Rh", "3k", 0.1999, 0.8001, 0.5], ["Ge", "1c", "1/3", "2/3", 0], ["Ge", "3k", 0.801, 0.199, 0.5]], "relaxed_in": "r²SCAN", "starting_structure": "a calculated one from the Materials Project"}, "ground_state": {"method": "r²SCAN", "program": "dft", "energy_above_hull_meV_per_atom": 0, "magnetic_order": "antiferromagnetic"}, "notes_on_the_results": {"notes": ["In 10²¹ V/m², Vzz comes out as −6.51 (asymmetry 0.06) at Ce. That isn't given as a value, since the f shell may be partly filled, and this calculation can't be relied on for which of its orbitals are filled.", "By Löwdin's projections, Ge1's p orbital along the axis of Vzz holds 0.91 electrons, and the two across it 0.95 each on average; Ge2's p orbital along the axis of Vzz holds 0.83 electrons, and the two across it 0.97 each on average. These counts move charge from anions to cations, so they compare only between sites with like neighbours, and to about 0.03 electron. In our tests an imbalance of under 0.2 electron followed the gradient poorly.", "At Rh1 and Rh2, a coarser mesh of k-points may change the gradient by up to a quarter, or by 0.04 × 10²¹ V/m² where it is small.", "The gradients are those of the magnetic state, whose order, uneven filling of the orbitals or slight distortion can give a site a gradient or an asymmetry that the structure's symmetry forbids. Where it makes a site's atoms differ, the largest is given. Vzz runs from −4.08 to +4.18 at Rh1. An NQR line leaves out the hyperfine field of that order, which would split it.", "Where the asymmetry is near 1, Vzz's sign and axis say little.", "The remaining notes are on the crystal's structure and ground state.", "In its magnetic order, a distortion shifts atoms by up to 0.01 Å, which is averaged out in the structure that is given."]}, "run_times": {"this_property": ["r²SCAN single point with electric field gradients (22 atoms, 546 k-points, spin-polarised): 10 min on 32 vCPUs (AMD EPYC).", "r²SCAN single point with electric field gradients (22 atoms, 270 k-points, spin-polarised): 14 min on 16 vCPUs (AMD EPYC).", "r²SCAN single point (22 atoms, 270 k-points, spin-polarised): 13 min on 16 vCPUs (AMD EPYC).", "Together these used 13 vCPU-hours."]}}